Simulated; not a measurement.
{"formula": "Fr2NpBr6", "space_group": "Fm-3m", "property": "Mössbauer parameters", "of": {"nucleus": "237Np"}, "method": {"name": "r²SCAN", "program": "dft", "known_error": "In our tests its isomer shifts missed 6 measured ones by 6 mm/s on average, of a range of 92."}, "notes": ["The parameters are for atoms at rest. They are calculated with harder PAW data than usual. Velocities are for the γ ray of 59.54 keV. They are calculated without the U, on the structure and in the magnetic order that r²SCAN+U gave. The coupling is eQVzz, for the ground level's tabulated quadrupole moment Q of +3886 mb (Stone, IAEA, INDC(NDS)-0833, 2021).", "The isomer shift is against NpAl₂, from the density at the nucleus by a straight line that is fitted to the measured shifts of 6 sites. So few sites, of which only one is in a metal, make the known error itself unsure. The one of Np(VI) was missed by 16 mm/s when it was left out of the fit. We haven't compared this nucleus's calculated couplings with measured ones.", "Spin–orbit coupling is left out, which can move the gradients at and beside Np. In our tests it moved some heavy elements' by next to nothing, and Bi's in Bi₂Se₃ by over half.", "The gradients are those of the magnetic state, whose order, uneven filling of the orbitals or slight distortion can give a site a gradient or an asymmetry that the structure's symmetry forbids.", "The remaining notes are on the crystal's structure and ground state.", "Nearly all the compounds of Fr from which the hull is built are copies of like elements' compounds, so a missing competing phase is likelier than usual.", "The ground state's moments on neptunium are the spins alone, without the orbital moments that spin–orbit coupling brings. The real moments on neptunium, and their order, may be quite different, or they may vanish.", "With spin–orbit coupling a gap in r²SCAN+U is usually too narrow, so it needn't be nearer the real one than the gap without.", "r²SCAN+U can choose the wrong magnetic order, or give one to a crystal that really has none."], "caution": "The crystal's structure or ground state is in some doubt; see the notes after the results.", "values": {"sites": {"Np": {"isomer_shift_mm_per_s": -3, "quadrupole_coupling_mm_per_s": null}}}, "structure": {"cell": {"a": 11.304}, "sites": [["Fr", "8c", 0.25, 0.25, 0.25], ["Np", "4a", 0, 0, 0], ["Br", "24e", 0.2452, 0, 0]], "relaxed_in": "r²SCAN+U (U = 1 eV on Np)", "starting_structure": "a guess, made by putting other elements into another crystal's structure, with its cell estimated from like compounds, by learned potentials and a fit to DFT's volumes"}, "ground_state": {"method": "r²SCAN+U", "program": "dft", "energy_above_hull_meV_per_atom": 0, "magnetic_order": "antiferromagnetic", "kind_of_order_is_decided_in_this_method": false}, "notes_on_the_results": {"notes": ["At Np the calculation gives a quadrupole coupling eQVzz of +0.04 mm/s, from Vzz = +0.021 along ⟨100⟩ (towards a neighbouring Br) and η = 0, with Vzz in 10²¹ V/m².", "No quadrupole coupling is given as a value, since the f shell may be partly filled, and this calculation can't be relied on for which of its orbitals are filled.", "No hyperfine field is given, since at Np it usually comes mostly from the 5f electrons' orbital moment, which needs spin–orbit coupling.", "The structure's symmetry would allow no gradient at Np, but the magnetic order, or a distortion too slight to be shown, breaks that symmetry.", "The remaining notes are on the crystal's structure and ground state.", "The magnetic order is undecided, since the lowest states are too close to rank with confidence. The spins lie 8.0 Å or more apart and hardly couple, so they would be paramagnetic at all but the lowest temperatures.", "The gap depends on the order: in r²SCAN+U and on the same k-points, another state, with a net moment of 3.0 μB per formula unit, has a gap that is 0.12 eV narrower.", "The electrons with a U may settle in several states, and this is the lowest that a search found in this cell."]}, "run_times": {"this_property": ["r²SCAN single point (18 atoms, 18 k-points, spin-polarised): 70 s on 4 vCPUs (Intel Xeon).", "r²SCAN single point (18 atoms, 64 k-points, spin-polarised): 54 s on 16 vCPUs (Intel Xeon).", "r²SCAN single point with electric field gradients (18 atoms, 64 k-points, spin-polarised, 800 eV cutoff): 3.3 min on 16 vCPUs (Intel Xeon).", "Together these used 72 vCPU-minutes."]}}